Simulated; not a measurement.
{"series": "Ions by the loss of Cl from SiCl2(NH2)ₙ, in the gas", "what_changes": "the number of NH2 ligands, n", "about": "These values are gathered from the members' own records, and the series may have further members that aren't given here. A pair of members is compared in the methods that have both. The methods disagree on it if two put it in opposite orders, each by more than any stated margin, and it's otherwise too close to tell if one is within that margin. Signs are counted likewise. A percentage is null where the mean size is within the margin. Agreement between methods doesn't show that they're right.", "quantities": [{"quantity": "the threshold at 0 K of dissociative attachment, with the electron on what is lost, in eV", "methods_and_checks": ["A threshold is the least energy that an electron has to bring for the parts at rest, with no barrier or resonance calculated, and a negative one means that the step gives out energy. Single points in PySCF, in a triple-zeta basis with diffuse functions (quadruple zeta for CCSD(T)), on ωB97X-D3(BJ) structures, with a shared spin–orbit shift and, unless the value is vertical, zero-point energy. A member may never have been made. Each ion has the lowest form that any start reached. Other isomers weren't searched for, and may lie lower. Thresholds of attachment aren't checked against measurements."], "members": [{"member": "e⁻ + SiCl2 → SiCl + Cl⁻", "ωB97M-V": 0.96, "PBE0-D3(BJ)": 0.88, "r²SCAN-D4": 0.86, "B2GP-PLYP-D3(BJ)": 0.87, "CCSD(T)": 0.89}, {"member": "e⁻ + SiCl2(NH2) → SiCl(NH2) + Cl⁻", "ωB97M-V": -1.0, "PBE0-D3(BJ)": -0.66, "r²SCAN-D4": -0.57, "B2GP-PLYP-D3(BJ)": -0.81, "CCSD(T)": -0.88}, {"member": "e⁻ + SiCl2(NH2)2 → SiCl(NH2)2 + Cl⁻", "ωB97M-V": 1.45, "PBE0-D3(BJ)": 1.31, "r²SCAN-D4": 1.24, "B2GP-PLYP-D3(BJ)": 1.37, "CCSD(T)": 1.43}], "agreement": {"margin": 0.05, "all methods": {"on_each_member's_sign": {"agree": 3, "disagree": 0}, "on_each_pair's_order": {"agree": 3, "disagree": 0}}, "PBE0-D3(BJ) against ωB97M-V": {"on_each_member's_sign": {"agree": 3, "disagree": 0}, "on_each_pair's_order": {"agree": 3, "disagree": 0}, "mean_difference": 0.04, "mean_absolute_difference_as_percent_of_the_mean_size": 16.4, "mean_absolute_difference_in_changes_between_members_as_percent_of_their_mean_size": 19.6}, "r²SCAN-D4 against ωB97M-V": {"on_each_member's_sign": {"agree": 3, "disagree": 0}, "on_each_pair's_order": {"agree": 3, "disagree": 0}, "mean_difference": 0.04, "mean_absolute_difference_as_percent_of_the_mean_size": 21.7, "mean_absolute_difference_in_changes_between_members_as_percent_of_their_mean_size": 26.1}, "B2GP-PLYP-D3(BJ) against ωB97M-V": {"on_each_member's_sign": {"agree": 3, "disagree": 0}, "on_each_pair's_order": {"agree": 3, "disagree": 0}, "mean_difference": 0.00667, "mean_absolute_difference_as_percent_of_the_mean_size": 10.6, "mean_absolute_difference_in_changes_between_members_as_percent_of_their_mean_size": 11.4}, "CCSD(T) against ωB97M-V": {"on_each_member's_sign": {"agree": 3, "disagree": 0}, "on_each_pair's_order": {"agree": 3, "disagree": 0}, "mean_difference": 0.01, "mean_absolute_difference_as_percent_of_the_mean_size": 6.2, "mean_absolute_difference_in_changes_between_members_as_percent_of_their_mean_size": 7.8}}}, {"quantity": "the threshold at 0 K of dissociative ionisation, in eV", "methods_and_checks": ["A threshold is the least energy that an electron has to bring for the parts at rest, with no barrier or resonance calculated, and a negative one means that the step gives out energy. Single points in PySCF, in a triple-zeta basis with diffuse functions (quadruple zeta for CCSD(T)), on ωB97X-D3(BJ) structures, with a shared spin–orbit shift and, unless the value is vertical, zero-point energy. A member may never have been made. Each ion has the lowest form that any start reached. Other isomers weren't searched for, and may lie lower. The check that follows covers only the members that are marked as within it. On 16 measured thresholds of dissociative ionisation (of halomethanes, three hydrides and three carbonyls), ωB97M-V is off by a mean of 0.25 eV (2.1%), which passes the limit of 3% that was set beforehand, as do its trends."], "members": [{"member": "e⁻ + SiCl2 → SiCl⁺ + Cl + 2 e⁻", "ωB97M-V": 11.66, "PBE0-D3(BJ)": 11.85, "r²SCAN-D4": 11.92, "B2GP-PLYP-D3(BJ)": 11.66, "CCSD(T)": 11.71}, {"member": "e⁻ + SiCl2(NH2) → SiCl(NH2)⁺ + Cl + 2 e⁻", "ωB97M-V": 11.6, "PBE0-D3(BJ)": 11.69, "r²SCAN-D4": 11.71, "B2GP-PLYP-D3(BJ)": 11.57, "CCSD(T)": 11.65}, {"member": "e⁻ + SiCl2(NH2)2 → SiCl(NH2)2⁺ + Cl + 2 e⁻", "ωB97M-V": 11.09, "PBE0-D3(BJ)": 11.09, "r²SCAN-D4": 11.11, "B2GP-PLYP-D3(BJ)": 11.01, "CCSD(T)": 11.11}], "agreement": {"margin": 0.05, "all methods": {"on_each_member's_sign": {"agree": 3, "disagree": 0}, "on_each_pair's_order": {"agree": 3, "disagree": 0}}, "PBE0-D3(BJ) against ωB97M-V": {"on_each_member's_sign": {"agree": 3, "disagree": 0}, "on_each_pair's_order": {"agree": 3, "disagree": 0}, "mean_difference": 0.0933, "mean_absolute_difference_as_percent_of_the_mean_size": 0.8, "mean_absolute_difference_in_changes_between_members_as_percent_of_their_mean_size": 33.3}, "r²SCAN-D4 against ωB97M-V": {"on_each_member's_sign": {"agree": 3, "disagree": 0}, "on_each_pair's_order": {"agree": 3, "disagree": 0}, "mean_difference": 0.13, "mean_absolute_difference_as_percent_of_the_mean_size": 1.1, "mean_absolute_difference_in_changes_between_members_as_percent_of_their_mean_size": 42.1}, "B2GP-PLYP-D3(BJ) against ωB97M-V": {"on_each_member's_sign": {"agree": 3, "disagree": 0}, "on_each_pair's_order": {"agree": 3, "disagree": 0}, "mean_difference": -0.0367, "mean_absolute_difference_as_percent_of_the_mean_size": 0.3, "mean_absolute_difference_in_changes_between_members_as_percent_of_their_mean_size": 14.0}, "CCSD(T) against ωB97M-V": {"on_each_member's_sign": {"agree": 3, "disagree": 0}, "on_each_pair's_order": {"agree": 3, "disagree": 0}, "mean_difference": 0.04, "mean_absolute_difference_as_percent_of_the_mean_size": 0.3, "mean_absolute_difference_in_changes_between_members_as_percent_of_their_mean_size": 5.3}}}, {"quantity": "the threshold at 0 K of dissociative attachment, with the electron on what remains, in eV", "methods_and_checks": ["A threshold is the least energy that an electron has to bring for the parts at rest, with no barrier or resonance calculated, and a negative one means that the step gives out energy. Single points in PySCF, in a triple-zeta basis with diffuse functions (quadruple zeta for CCSD(T)), on ωB97X-D3(BJ) structures, with a shared spin–orbit shift and, unless the value is vertical, zero-point energy. A member may never have been made. Each ion has the lowest form that any start reached. Other isomers weren't searched for, and may lie lower. Thresholds of attachment aren't checked against measurements."], "members": [{"member": "e⁻ + SiCl2 → SiCl⁻ + Cl", "ωB97M-V": 3.43, "PBE0-D3(BJ)": 3.1, "r²SCAN-D4": 3.07, "B2GP-PLYP-D3(BJ)": 3.22, "CCSD(T)": 3.18}, {"member": "e⁻ + SiCl2(NH2) → SiCl(NH2)⁻ + Cl", "ωB97M-V": 2.51, "PBE0-D3(BJ)": 2.58, "r²SCAN-D4": 2.68, "B2GP-PLYP-D3(BJ)": 2.55, "CCSD(T)": 2.48}, {"member": "e⁻ + SiCl2(NH2)2 → SiCl(NH2)2⁻ + Cl", "ωB97M-V": 3.36, "PBE0-D3(BJ)": 3.41, "r²SCAN-D4": 3.48, "B2GP-PLYP-D3(BJ)": 3.39, "CCSD(T)": 3.36}], "agreement": {"margin": 0.05, "all methods": {"on_each_member's_sign": {"agree": 3, "disagree": 0}, "on_each_pair's_order": {"agree": 2, "disagree": 1}}, "PBE0-D3(BJ) against ωB97M-V": {"on_each_member's_sign": {"agree": 3, "disagree": 0}, "on_each_pair's_order": {"agree": 2, "disagree": 1}, "mean_difference": -0.07, "mean_absolute_difference_as_percent_of_the_mean_size": 4.8, "mean_absolute_difference_in_changes_between_members_as_percent_of_their_mean_size": 43.5}, "r²SCAN-D4 against ωB97M-V": {"on_each_member's_sign": {"agree": 3, "disagree": 0}, "on_each_pair's_order": {"agree": 2, "disagree": 1}, "mean_difference": -0.0233, "mean_absolute_difference_as_percent_of_the_mean_size": 7.0, "mean_absolute_difference_in_changes_between_members_as_percent_of_their_mean_size": 57.6}, "B2GP-PLYP-D3(BJ) against ωB97M-V": {"on_each_member's_sign": {"agree": 3, "disagree": 0}, "on_each_pair's_order": {"agree": 2, "disagree": 1}, "mean_difference": -0.0467, "mean_absolute_difference_as_percent_of_the_mean_size": 3.0, "mean_absolute_difference_in_changes_between_members_as_percent_of_their_mean_size": 27.2}, "CCSD(T) against ωB97M-V": {"on_each_member's_sign": {"agree": 3, "disagree": 0}, "on_each_pair's_order": {"agree": 2, "disagree": 1}, "mean_difference": -0.0933, "mean_absolute_difference_as_percent_of_the_mean_size": 3.0, "mean_absolute_difference_in_changes_between_members_as_percent_of_their_mean_size": 27.2}}}]}